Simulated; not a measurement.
{"formula": "LiNbO3", "space_group": "R3c", "property": "point defect", "of": {"defect": "O vacancy"}, "method": {"name": "DD-RSH-CAM supercell at one k-point, with the atoms relaxed from where r²SCAN left them after a search in PBEsol, and corrected for its size, with r²SCAN's changes of energy in a larger supercell of 190 atoms", "program": "VASP 6.6.1, with our DFT code for the band gap and the permittivities, and pydefect 0.10.1 for the correction", "known_error": "Seven anion vacancies' levels were 0.2 eV from measured ones on average; those tests had no larger supercell and no relaxation in the hybrid."}, "notes": ["Charges from +2 to 0 were calculated, in a supercell of 80 atoms whose images lie 10.3 Å apart. There, at one mean-value k-point, away from Γ, VASP relaxed six defect structures with PBEsol, and then, with r²SCAN, the best at each charge that the defect held. A relaxation stops, often at its first step in the second functional, once it is predicted to gain under 4 meV more in the first or 8 meV in the second, and that gain is counted. One that runs out of steps may have up to 50 meV left. The size correction (after Kumagai and Oba) uses a static permittivity of 24 to 39 by axis.", "The remaining notes are on the crystal's structure and ground state.", "In a wide-gap oxide of Ti, V, Nb, Ta, Mo or W, the gap in r²SCAN is typically 0 to 15% below the measured edge of absorption, by our tests."], "caution": "Some of these results are doubtful; see the notes after them.", "values": {"host_band_gap_eV": 6.21, "stable_charges": [2, 1, 0], "further_charges_may_be_stable": true, "transition_levels": [{"charges": "+2/+1", "above_valence_band_eV": 4.77, "below_conduction_band_eV": 1.43}, {"charges": "+1/0", "above_valence_band_eV": 5.3, "below_conduction_band_eV": 0.9}], "capture_of_a_carrier": {"charge_before": 1, "captures": "hole", "zero_phonon_line_eV": 4.77, "relaxation_energy_eV": 1.21, "mean_phonon_energy_meV": 78, "huang_rhys_factor": 15.6, "classical_barrier_to_nonradiative_capture_eV": 2.62, "emission_peak_if_radiative_eV": 3.56, "emission_width_at_300_K_eV": 0.76}}, "structure": {"cell": {"a": 5.137, "c": 13.885}, "sites": [["Li", "6a", 0, 0, 0], ["Nb", "6a", 0, 0, 0.2178], ["O", "18b", 0.0448, 0.3436, 0.2808]], "relaxed_in": "r²SCAN", "starting_structure": "a measured one from the Crystallography Open Database"}, "ground_state": {"method": "r²SCAN", "program": "our DFT code", "energy_above_hull_meV_per_atom": 0, "magnetic_order": "none"}, "notes_on_the_results": {"notes": ["VASP then relaxed the perfect cell and three of the defect's structures in DD-RSH-CAM, on the same lattice. The perfect cell's atoms moved by up to 0.04 Å, which gained 0.47 eV, and the defect's structures were given the same moves beforehand. The valence-band top is the perfect cell's highest level, moved by r²SCAN's step from its k-point to the true top. The gap of 6.21 eV is DD-RSH-CAM's by our DFT code on r²SCAN's structure, plus the 0.15 eV by which relaxing widened it at the cell's k-point. DD-RSH-CAM's share of exact exchange falls from 100% at short range to 20% at long range, which is the inverse of the crystal's electronic permittivity, and is half way between at 0.3 Å. Where a band edge is made of d levels whose shell isn't full, DD-RSH-CAM's gap can be far too wide: by 1 to 3 eV in the monoxides from MnO to NiO (Liu et al., 2020, J. Phys.: Condens. Matter 32, 015502). In our tests it is 0.7 eV too wide in TiO₂, whose shell is empty, and in LiCoO₂, whose cobalt has no moment, it is 6.5 eV where HSE06 gives 4.2.", "With r²SCAN, VASP also relaxed the states that are stable or nearly so in a larger supercell, of 190 atoms whose images lie 13.7 Å apart, and corrected them likewise. That changed their energies by −0.09 eV at +2, −0.06 eV at +1 and −0.02 eV at 0. DD-RSH-CAM wasn't run in that cell, and its energies at those charges are given the same changes.", "As the Fermi level rises through the gap, the defect's charge goes from +2 to +1, then 0. (+2/+1) lies 4.77 eV above the valence-band top and 1.43 eV below the conduction-band bottom. (+1/0) lies 5.30 eV above the valence-band top and 0.90 eV below the conduction-band bottom. No negative state was found to be stable in the gap.", "Counting from the valence-band top, the study from r²SCAN's energies, in HSE06's gap of 5.0 eV, has (+2/+1) at 4.04 eV; (+1/0) at 4.34 eV. That puts (+2/+1) 0.99 eV and (+1/0) 0.70 eV below HSE06's conduction-band bottom. Not all of that study's levels are settled.", "At a charge of +2, its 2 nearest Nb (at first 1.86 to 2.13 Å away) move by 0.2 to 0.5 Å outwards, and its 2 nearest Li (at first 2.08 to 2.26 Å away) move about 0.25 Å outwards. At a charge of +1, with one unpaired electron and 77% of the atoms' spin on one Nb, its 2 nearest Nb (at first 1.86 to 2.13 Å away) move about 0.25 Å outwards, and its 2 nearest Li (at first 2.08 to 2.26 Å away) move about 0.2 Å outwards. At a charge of 0, its 2 nearest Nb (at first 1.86 to 2.13 Å away) move about 0.1 Å outwards, and its 2 nearest Li (at first 2.08 to 2.26 Å away) move about 0.1 Å outwards.", "The defect's own relaxation in DD-RSH-CAM gained 0.04 eV at +2, 0.09 eV at +1 and 0.06 eV at 0.", "At a charge of +1 the defect can capture a hole from the valence-band top, which frees 4.77 eV. The atoms then move, by 2.4 amu^½ Å in mass-weighted distance, and give 1.21 eV to phonons, so the emission peaks at 3.56 eV. Of that relaxation, 0.39 eV is the correction for the cell's size, mostly for the ions' polarisation beyond it. The motion and its forces are only those within the cell. By the forces that set off that motion, the phonons' mean energy is 78 meV, and so the Huang–Rhys factor is 16. That makes the band 0.72 eV wide at half its height in the cold, and 0.76 eV at 300 K. The two states' parabolas cross 2.6 eV up, which is the classical barrier to capture without light. Any error in DD-RSH-CAM's gap passes into these energies. Stiff modes rule the phonons' mean energy, so the Huang–Rhys factor is a lower bound. This hybrid's light wasn't checked against measurement.", "No run was made at a negative charge, since the search stops where PBEsol shows no level of the defect's own for more electrons, so such a state isn't ruled out."]}, "run_times": {"this_property": ["Our DFT code, r²SCAN DFPT permittivity and Born charges with their ground state (10 atoms, 108 k-points, 108-point k-mesh for the density and further k-points of its own for the field's response): 11 s on 4 vCPUs (Intel Xeon).", "Our DFT code, RPA@r²SCAN dielectric matrix at one q-point with its ground state (10 atoms, 4 k-points, 950 empty bands, 150 eV screening cutoff): 3 s on 16 vCPUs (AMD EPYC).", "Our DFT code, DD-RSH-CAM single point (10 atoms, 4×4×4 k-mesh): 25 s on 16 vCPUs (AMD EPYC).", "Our DFT code, DD-RSH-CAM's screened stand-in single point with band energies (10 atoms, 4×4×4 k-mesh, bands at 5 k-points): 25 s on 16 vCPUs (AMD EPYC).", "Our DFT code, r²SCAN single point (10 atoms, 108 k-points): 6 s on 4 vCPUs (AMD EPYC).", "Our DFT code, HSE06 single point with band energies (10 atoms, 4×4×4 k-mesh, bands at 5 k-points): 23 s on 16 vCPUs (AMD EPYC).", "Our DFT code, r²SCAN single point with band energies (10 atoms, 6×6×6 k-mesh, bands at 4 k-points): 8 s on 4 vCPUs (AMD EPYC).", "Our DFT code, r²SCAN DFPT Γ-point phonons, permittivity and Born charges with their ground state (10 atoms, 108 k-points, 108-point k-mesh for the density and further k-points of its own for the field's response): 26 s on 4 vCPUs (AMD EPYC 9R45).", "pydefect, finite-size charge corrections, 12 runs: 2 to 3 s each on 4 vCPUs, summing to 28 s.", "Its runs, timed or not, include those on the perfect crystal, and the semilocal search for the defect's structures."]}}